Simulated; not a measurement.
{"formula": "La6CoIrSn2", "space_group": "C2/m", "property": "electric field gradients and quadrupole couplings", "method": {"name": "r²SCAN", "program": "dft", "known_error": "These runs use's own PAW data, which differ from the ground state's."}, "notes": ["The gradients are for atoms at rest. Vzz is the tensor's principal value of largest size. A coupling is the size of eQVzz/h, for the isotope's tabulated quadrupole moment Q (Stone, IAEA, INDC(NDS)-0833, 2021). A site's number counts its element's sites in the structure's order.", "Spin–orbit coupling is left out, which can move the gradients at and beside Ir and Sn. In our tests it moved some heavy elements' by next to nothing, and Bi's in Bi₂Se₃ by over half.", "The remaining notes are on the crystal's structure and ground state.", "r²SCAN puts the magnetic metals Cr, Fe and Co too low in energy beside many of their compounds, so one that has been made can seem unstable, most of all where that element is among its competing phases."], "caution": "Some of these results are doubtful; see the notes after them.", "values": {"sites": {"La1": {"Vzz_1e21_V_per_m2": -9.49, "asymmetry": 0.16, "isotope": "139La", "quadrupole_coupling_size_MHz": 47.3, "highest_NQR_line_MHz": 10.1}, "La2": {"Vzz_1e21_V_per_m2": 6.44, "asymmetry": 0.91, "isotope": "139La", "quadrupole_coupling_size_MHz": 32.1, "highest_NQR_line_MHz": 6.27}, "Co": {"Vzz_1e21_V_per_m2": -12.9, "asymmetry": 0.03, "isotope": "59Co", "quadrupole_coupling_size_MHz": 131, "highest_NQR_line_MHz": 28.1}, "Ir": {"Vzz_1e21_V_per_m2": 14.6, "asymmetry": 0.03, "Vzz_axis": "at 15° to its shortest bond (to La)", "isotope": "191Ir", "quadrupole_coupling_size_MHz": 287, "highest_NQR_line_MHz": 144}, "Sn": {"Vzz_1e21_V_per_m2": 3.43, "asymmetry": 0.11}}}, "structure": {"cell": {"a": 13.248, "b": 7.485, "c": 7.643, "beta": 122.34}, "sites": [["La", "4i", 0.2551, 0, 0.3268], ["La", "8j", 0.0391, 0.241, 0.8019], ["Co", "2a", 0, 0, 0], ["Ir", "2d", 0, 0.5, 0.5], ["Sn", "4i", 0.2581, 0, 0.7695]], "relaxed_in": "r²SCAN", "starting_structure": "a calculated one from the Alexandria database"}, "ground_state": {"method": "r²SCAN", "program": "dft", "energy_above_hull_meV_per_atom": 106, "magnetic_order": "none"}, "notes_on_the_results": {"notes": ["By Löwdin's projections in the DFT code, Ir's d orbitals hold 8.05 electrons, and dxy + dx²−y² − (dxz + dyz)/2 − dz² is −0.01, with z along the axis of Vzz. These counts move charge from anions to cations, so they compare only between sites with like neighbours, and to about 0.03 electron. A positive imbalance makes Vzz more positive, but uneven p orbitals, which aren't counted, often outweigh it.", "The gradient at Ir is less sure than the known error says.", "At La1, La2, Co and Sn, a coarser mesh of k-points may change the gradient by up to a quarter, or by 0.04 × 10²¹ V/m² where it is small.", "Where the asymmetry is near 1, Vzz's sign and axis say little.", "The remaining notes are on the crystal's structure and ground state.", "The crystal's relaxation began in space group P-1 with 10 atoms in the primitive cell, and ended within 0.03 Å of the higher symmetry of space group C2/m."]}, "run_times": {"this_property": ["r²SCAN single point with electric field gradients (10 atoms, 11×11×11 k-mesh): 5.9 min on 16 vCPUs (Intel Xeon).", "r²SCAN single point with electric field gradients on a coarser k-mesh as a check (10 atoms, 648 k-points): 1.8 min on 16 vCPUs (Intel Xeon).", "r²SCAN single point (10 atoms, 7×7×7 k-mesh): 48 s on 16 vCPUs (AMD EPYC).", "Together these used 2.3 vCPU-hours."]}}